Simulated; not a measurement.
{"formula": "Ba2CmF8", "space_group": "C2/m", "property": "relaxed structure and formation energy", "method": {"name": "r²SCAN", "program": "dft", "known_error": "On compounds of Pa to Cm in our tests, with or without rVV10, it missed over 50 measured formation enthalpies by 0.07 to 0.08 eV per atom and 147 volumes by 2.2% on average."}, "notes": ["DFT took every step of the relaxation. No distortion of lower symmetry was looked for, except any that an order of spins or orbitals brings, so the crystal may be unstable against one.", "The values with spin–orbit coupling rest on a further run, with no atom moved and the spins started along c. All the others leave it out. With Pa to Cm we haven't tested the coupling's effect on the formation energy against measurement, and it can differ much between functionals and between programs.", "The hull is built from a list of measured and predicted phases of these elements, in the same method. Most of those were relaxed by a learned potential and then loosely by DFT, which in a few left the potential's cell as it was.", "In our tests the cohesive energies of Th to Cm missed by up to 1 eV per atom.", "The density takes Cm's mass number as 247.", "A label such as F1 counts that element's sites, in the structure's order.", "The formation energy is relative to bcc Ba, antiferromagnetic distorted double hcp Cm and F₂ molecules.", "Our list of phases has no other structure of this formula, so none was compared.", "Nearly all the compounds of Cm from which the hull is built are copies of like elements' compounds, so a missing competing phase is likelier than usual.", "A partly filled 5f shell has several states in r²SCAN, and a calculation can end in one that is up to 0.1 eV per atom above the lowest, with another gap and another ranking of the magnetic orders.", "The moments on curium are the spins alone, without the orbital moment, which opposes the spin and is usually as large or larger. The real moments on curium, and their order, may be quite different, or they may vanish.", "Curium has no stable isotope, so this crystal is radioactive.", "r²SCAN can choose the wrong magnetic order, or give one to a crystal that really has none."], "caution": "Some of these results are doubtful; see the notes after them.", "structure": {"cell": {"a": 15.925, "b": 4.193, "c": 5.447, "beta": 108.33}, "sites": [["Ba", "4i", 0.3272, 0, 0.3178], ["Cm", "2a", 0, 0, 0], ["F", "4i", 0.0943, 0, 0.3832], ["F", "4i", 0.1265, 0, 0.9293], ["F", "4i", 0.2758, 0, 0.7474], ["F", "4i", 0.4874, 0, 0.2087]], "relaxed_in": "r²SCAN", "before_relaxation": {"source": "a guess, made by putting other elements into another crystal's structure, with its cell estimated from like compounds, by learned potentials and a fit to DFT's volumes", "space_group": "C2/m", "cell": {"a": 15.894, "b": 4.153, "c": 5.462, "beta": 108.05}, "sites": [["Ba", "4i", 0.3261, 0, 0.3183], ["Cm", "2a", 0, 0, 0], ["F", "4i", 0.0944, 0, 0.3826], ["F", "4i", 0.1259, 0, 0.9219], ["F", "4i", 0.277, 0, 0.7444], ["F", "4i", 0.4867, 0, 0.2074]]}}, "values": {"formation_energy_eV_per_atom": -3.9, "energy_above_hull_meV_per_atom": 0, "cohesive_energy_eV_per_atom": 5.25, "band_gap_eV": 0.5, "gap_is_direct": false, "least_direct_gap_eV": 0.55, "density_g_per_cm3": 6.48, "volume_Å3_per_atom": 15.69, "magnetic_order": "ferromagnetic", "kind_of_order_is_decided_in_this_method": false, "net_moment_μB_per_formula_unit": 6.0, "formation_energy_with_spin_orbit_eV_per_atom": -3.919, "band_gap_with_spin_orbit_eV": 0.45, "dimensions_of_bonding": 3, "is_polar": false, "nearest_neighbours_Å": {"Cm–F": 2.15, "Ba–F": 2.62}, "neighbours": {"Ba": "11 F at 2.62 to 3.25 Å [1 more F at 3.84 Å]", "Cm": "8 F (2 at 2.15, 2 at 2.17 and 4 at 2.42 Å) [CmF₈ cube]", "F1": "1 Cm at 2.15 Å and 2 Ba at 2.71 Å", "F2": "1 Cm at 2.17 Å and 3 Ba (2 at 2.72 and 1 at 3.23 Å)", "F3": "4 Ba (2 at 2.62, 1 at 2.71 and 1 at 2.95 Å)", "F4": "2 Cm at 2.42 Å (120° apart) and 2 Ba at 2.79 and 3.25 Å"}, "lowest_mixture_of_other_formulas": [{"formula": "BaCmF6", "space_group": "P-1", "share_of_atoms": 0.727, "formation_energy_eV_per_atom": -3.786, "structure_is_by_analogy": true}, {"formula": "BaF2", "space_group": "Fm-3m", "share_of_atoms": 0.273, "formation_energy_eV_per_atom": -4.183, "structure_is_from": "the Materials Project"}], "energy_above_that_mixture_meV_per_atom": -6}, "notes_on_the_results": {"notes": ["Through its 11 F, Ba shares faces with 4 Ba, edges with 3 Ba and 4 Cm, and corners with 2 Ba and 1 Cm. Through its 8 F, Cm shares edges with 8 Ba and 2 Cm, and corners with 2 Ba.", "The relaxed crystal is itself among the listed phases, one built by analogy with a form of Ba₂CeF₈.", "The magnetic order is undecided, since the lowest states are too close to rank with confidence.", "The gap depends on the order: in r²SCAN and on the same k-points, another state, with opposed spins and no net moment, has a gap that is 0.06 eV wider.", "The band gap is indirect, from Γ to the zone-boundary point k = (1, 0, −0.5). Both edges of the gap belong to the majority spin. The least direct gap within one spin lies at the zone-boundary point k = (1, 0, −0.5). r²SCAN puts the filled 5f levels of curium too high and the empty ones too low, so the real gap may be much wider than r²SCAN's, as it was by 1.5 to 2 eV in our tests of three dioxides. Here k is in the reciprocal axes of the conventional cell.", "Spin–orbit coupling changes the gap by at most a third, and on average narrows the direct gaps by under a third of the least one, so the bands are taken not to be inverted by it."]}, "run_times": {"relaxation_and_ground_state": ["r²SCAN single point, 3 runs (11 atoms, spin-polarised): from 31 s (64 k-points) to 52 s (120 k-points, light settings) on 4 vCPUs (Intel Xeon), summing to 2.2 min.", "r²SCAN single point, 9 runs (spin-polarised): from 11 s (11 atoms, 240 k-points) to 54 s (11 atoms, 288 k-points) on 16 vCPUs, summing to 4.2 min.", "r²SCAN relaxation (11 atoms, 120 k-points, spin-polarised, 7 steps): 50 s on 16 vCPUs (Intel Xeon).", "r²SCAN single point with band energies, 2 runs (11 atoms, 240 k-points, spin-polarised): 35 s (bands at 27 k-points) and 49 s (bands at 225 k-points) on 16 vCPUs (Intel Xeon).", "r²SCAN single point with band energies (11 atoms, 72 k-points, bands at 18 k-points, spin-polarised): 1.7 min on 4 vCPUs (Intel Xeon).", "r²SCAN+SOC single point with band energies, 2 runs (11 atoms, 72 k-points): 42 s (bands at 18 k-points) and 3.0 min (with a search for the band edges over many further k-points) on 16 vCPUs.", "Together these used 3.0 vCPU-hours."]}}